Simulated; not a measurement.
{"formula": "Ba6BiAs2Cl3", "space_group": "C2/m", "property": "relaxed structure and formation energy", "method": {"name": "r²SCAN+rVV10", "program": "dft"}, "notes": ["A learned potential took the relaxation's first steps, and DFT finished it. No distortion of lower symmetry was looked for, except any that an order of spins or orbitals brings, so the crystal may be unstable against one.", "The values with spin–orbit coupling rest on a further run, with no atom moved. All the others leave it out.", "The hull is built from a list of measured and predicted phases of these elements, in the same method. Most of those were relaxed by a learned potential and then loosely by DFT, which in a few left the potential's cell as it was.", "Without spin–orbit coupling, which lowers free atoms of Tl, Pb, Bi and Po, the cohesive energy is too high.", "A label such as Ba1 counts that element's sites, in the structure's order.", "The formation energy is relative to bcc Ba, rhombohedral Bi, grey As and Cl₂ molecules.", "Our list of phases has no other structure of this formula, so none was compared.", "Without spin–orbit coupling, the gap in r²SCAN+rVV10 of a compound of Pb, Bi or Po can be far wider than the real one, as it is in PbTe and Bi₂Te₃.", "With spin–orbit coupling a gap in r²SCAN+rVV10 is usually too narrow, so it needn't be nearer the real one than the gap without."], "structure": {"cell": {"a": 20.317, "b": 4.821, "c": 9.261, "beta": 99.42}, "sites": [["Ba", "4i", 0.1686, 0, 0.1036], ["Ba", "4i", 0.1716, 0, 0.5778], ["Ba", "4i", 0.4944, 0, 0.7419], ["Bi", "2a", 0, 0, 0], ["As", "4i", 0.3329, 0, 0.6596], ["Cl", "2c", 0, 0, 0.5], ["Cl", "4i", 0.3317, 0, 0.164]], "relaxed_in": "r²SCAN+rVV10", "before_relaxation": {"source": "a calculated one from the Alexandria database", "space_group": "C2/m", "cell": {"a": 20.933, "b": 4.846, "c": 9.551, "beta": 101.55}, "sites": [["Ba", "4i", 0.1675, 0, 0.1064], ["Ba", "4i", 0.1736, 0, 0.5738], ["Ba", "4i", 0.4916, 0, 0.7442], ["Bi", "2a", 0, 0, 0], ["As", "4i", 0.3325, 0, 0.6603], ["Cl", "2c", 0, 0, 0.5], ["Cl", "4i", 0.3298, 0, 0.1653]]}}, "values": {"formation_energy_eV_per_atom": -1.958, "energy_above_hull_meV_per_atom": 42, "cohesive_energy_eV_per_atom": 4.12, "band_gap_eV": 0.76, "gap_is_direct": false, "least_direct_gap_eV": 0.78, "density_g_per_cm3": 4.78, "volume_Å3_per_atom": 37.28, "magnetic_order": "none", "formation_energy_with_spin_orbit_eV_per_atom": -1.956, "band_gap_with_spin_orbit_eV": 0.52, "least_direct_gap_with_spin_orbit_eV": 0.56, "dimensions_of_bonding": 3, "is_polar": false, "nearest_neighbours_Å": {"Ba–As": 3.24, "Ba–Cl": 3.27, "Ba–Bi": 3.38}, "neighbours": {"Ba1": "2 As at 3.26 Å, 3 Cl (1 at 3.27 and 2 at 3.46 Å) and 1 Bi at 3.40 Å", "Ba2": "3 As (1 at 3.24 and 2 at 3.25 Å) and 3 Cl (2 at 3.40 and 1 at 3.44 Å) [BaAs₃Cl₃ octahedron, angles 87 to 96°]", "Ba3": "1 As at 3.25 Å, 3 Cl (2 at 3.31 and 1 at 3.50 Å) and 2 Bi at 3.38 Å [BaAsCl₃, with angles of 89, 91, 94 and 179°]", "Bi": "6 Ba (4 at 3.38 and 2 at 3.40 Å) [octahedron, angles 83 to 97°]", "As": "6 Ba (1 at 3.24, 3 at 3.25 and 2 at 3.26 Å)", "Cl1": "6 Ba (4 at 3.31 and 2 at 3.44 Å)", "Cl2": "6 Ba at 3.27 to 3.50 Å"}, "lowest_mixture_of_other_formulas": [{"formula": "Ba2AsCl", "space_group": "R-3m", "share_of_atoms": 0.667, "formation_energy_eV_per_atom": -2.033, "structure_is_by_analogy": true}, {"formula": "Ba5Bi3Cl", "space_group": "P6_3/mcm", "share_of_atoms": 0.25, "formation_energy_eV_per_atom": -1.566, "structure_is_from": "our own calculations"}, {"formula": "BaCl2", "space_group": "Pnma", "share_of_atoms": 0.083, "formation_energy_eV_per_atom": -3.03, "structure_is_from": "the Materials Project"}], "energy_above_that_mixture_meV_per_atom": 42}, "notes_on_the_results": {"notes": ["Through its 2 As and 3 Cl, Ba1 shares edges with 8 Ba, and corners with 9 Ba (Ba–As/Cl–Ba 88 to 179°). Through its 3 As and 3 Cl, Ba2 shares edges with 12 Ba, and corners with 6 Ba (Ba–As/Cl–Ba 178 to 180°). Through its 1 As and 3 Cl, Ba3 shares edges with 5 Ba, and corners with 10 Ba (Ba–As/Cl–Ba 88 to 180°). That count leaves out Bi.", "No moments survive from a start with parallel spins.", "The band gap is indirect, from Γ to the zone-boundary point k = (1, 0, 0). The least direct gap lies at the zone-boundary point k = (1, 0, 0). Here k is in the reciprocal axes of the conventional cell.", "Spin–orbit coupling changes the gap by at most a third, and on average narrows the direct gaps by under a third of the least one, so the bands are taken not to be inverted by it."], "on_the_method": {"known_error": "On compounds with a large volume per atom in our tests, it missed measured formation enthalpies by 0.06 eV per atom and volumes by 1.7% on average. Its competing phases and elements may have used any of our builds. Put on one zero, their energies agreed within 0.13 meV per atom in nine of ten, but about one magnetic run in fifty ended in another state."}}, "run_times": {"relaxation_and_ground_state": ["The learned potential PET-MAD, first guess at the structure, which DFT may not use (12 atoms): 7 s on 4 vCPUs (AMD EPYC).", "r²SCAN+rVV10 single point, 2 runs (12 atoms): 16 s (30 k-points) and 24 s (25 k-points, spin-polarised) on 4 vCPUs (Intel Xeon).", "r²SCAN+rVV10 relaxation, 3 runs (12 atoms): from 15 s (96 k-points, 2 steps) to 18 s (25 k-points, 7 steps) on 16 vCPUs (Intel Xeon), summing to 49 s.", "r²SCAN+rVV10 single point with band energies, 3 runs (12 atoms, 60 k-points): from 8 s (bands at 10 k-points) to 21 s (bands at 108 k-points) on 16 vCPUs (Intel Xeon), summing to 45 s.", "r²SCAN+rVV10+SOC single point with band energies, 2 runs (12 atoms, 30 k-points): 26 s (with a search for the band edges over many further k-points) and 31 s (bands at 11 k-points) on 16 vCPUs (Intel Xeon).", "Together these used 43 vCPU-minutes."]}}